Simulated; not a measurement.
{"formula": "Cs3B6H12S4Br", "space_group": "P6_3mc", "property": "electric field gradients and quadrupole couplings", "method": {"name": "r²SCAN", "program": "dft", "known_error": "In our tests on 74 crystals, 83 quadrupole couplings of various elements lay typically 10% from the measured ones, and within 25% four times in five, though small ones can be far off."}, "notes": ["The gradients are for atoms at rest. Vzz is the tensor's principal value of largest size. A coupling is the size of eQVzz/h, for the isotope's tabulated quadrupole moment Q (Stone, IAEA, INDC(NDS)-0833, 2021). A site's number counts its element's sites in the structure's order.", "Our tests had no ²H.", "The remaining notes are on the crystal's structure and ground state.", "The gap in r²SCAN is typically 20 to 30% too narrow, by our tests."], "caution": "Some of these results are doubtful; see the notes after them.", "structure": {"cell": {"a": 10.479, "c": 8.735}, "sites": [["Cs", "6c", 0.159, 0.841, 0], ["B", "6c", 0.2349, 0.7651, 0.3727], ["B", "6c", 0.432, 0.568, 0.662], ["H", "6c", 0.4297, 0.5703, 0.8003], ["H", "6c", 0.4939, 0.5061, 0.6113], ["H", "12d", 0.1089, 0.4107, 0.329], ["S", "2b", "1/3", "2/3", 0.2904], ["S", "6c", 0.2311, 0.7689, 0.5925], ["Br", "2a", 0, 0, 0.2528]], "relaxed_in": "r²SCAN", "starting_structure": "a calculated one from the Materials Project"}, "values": {"sites": {"Cs": {"Vzz_1e21_V_per_m2": 3.28, "asymmetry": 0.77, "isotope": "133Cs", "quadrupole_coupling_size_MHz": 0.272, "highest_NQR_line_MHz": 0.055}, "B1": {"Vzz_1e21_V_per_m2": -1.66, "asymmetry": 0.78, "isotope": "11B", "quadrupole_coupling_size_MHz": 1.63, "highest_NQR_line_MHz": 0.896}, "B2": {"Vzz_1e21_V_per_m2": -1.6, "asymmetry": 0.81, "isotope": "11B", "quadrupole_coupling_size_MHz": 1.57, "highest_NQR_line_MHz": 0.866}, "H1": {"Vzz_1e21_V_per_m2": 1.9, "asymmetry": 0.08, "isotope": "2H", "quadrupole_coupling_size_MHz": 0.131, "highest_NQR_line_MHz": 0.101}, "H2": {"Vzz_1e21_V_per_m2": 1.9, "asymmetry": 0.08, "isotope": "2H", "quadrupole_coupling_size_MHz": 0.132, "highest_NQR_line_MHz": 0.101}, "H3": {"Vzz_1e21_V_per_m2": 1.89, "asymmetry": 0.07, "isotope": "2H", "quadrupole_coupling_size_MHz": 0.131, "highest_NQR_line_MHz": 0.1}, "S1": {"Vzz_1e21_V_per_m2": -9.5, "asymmetry": 0.0, "isotope": "33S", "quadrupole_coupling_size_MHz": 15.9, "highest_NQR_line_MHz": 7.97}, "S2": {"Vzz_1e21_V_per_m2": -9.79, "asymmetry": 0.0, "isotope": "33S", "quadrupole_coupling_size_MHz": 16.4, "highest_NQR_line_MHz": 8.22}, "Br": {"Vzz_1e21_V_per_m2": -0.46, "asymmetry": 0.0, "Vzz_axis": "along c", "isotope": "79Br", "quadrupole_coupling_size_MHz": 3.47, "highest_NQR_line_MHz": 1.73}}}, "ground_state": {"method": "r²SCAN", "program": "dft", "energy_above_hull_meV_per_atom": 0, "magnetic_order": "none"}, "notes_on_the_results": {"notes": ["By Löwdin's projections, Br's p orbital along the axis of Vzz holds 1.81 electrons, and the two across it 1.82 each on average. These counts move charge from anions to cations, so they compare only between sites with like neighbours, and to about 0.03 electron. In our tests an imbalance of under 0.2 electron followed the gradient poorly.", "Where the asymmetry is near 1, Vzz's sign and axis say little."]}, "run_times": {"this_property": ["r²SCAN single point with electric field gradients (52 atoms, 80 k-points): 16 s on 16 vCPUs (AMD EPYC).", "r²SCAN single point (52 atoms, 80 k-points): 24 s on 16 vCPUs (AMD EPYC).", "Together these used 11 vCPU-minutes."]}}